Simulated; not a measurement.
{"formula": "Na3AcNp2Te6", "space_group": "C2/m", "property": "effective masses", "method": {"name": "r²SCAN+rVV10 without spin–orbit coupling or phonons, as the bare bands' conductivity masses, averaged over each edge's carriers at 300 K", "program": "The DFT code and BoltzTraP2 26.3.1", "known_error": "We have no test on magnets or on f bands, whose masses depend strongly on the functional."}, "notes": ["A carrier's mass is the harmonic mean over directions.", "The distance to the next band is the least at one k-point, among the states within 0.1 eV of the edge.", "A density-of-states mass is that of one band with both spins which would hold as many carriers.", "The moments are held in their order, which a real crystal may have lost at 300 K. Another order, even of nearly the same energy, can halve or double a heavy mass.", "In reality an actinide's 5f bands are much changed by spin–orbit coupling and by correlation, which are left out, so the figures for any edge that is made of them are only a rough guide.", "Coordinates of k are in the reciprocal axes of the conventional cell.", "The remaining notes are on the crystal's structure and ground state.", "A partly filled 5f shell has several states in r²SCAN, and a calculation can end in one that is up to 0.1 eV per atom above the lowest, with another gap and another ranking of the magnetic orders.", "The ground state's moments on neptunium are the spins alone, without the orbital moments that spin–orbit coupling brings. The real moments on neptunium, and their order, may be quite different, or they may vanish.", "With moments on an open 5f shell, the gap in r²SCAN+rVV10 was typically one to two thirds of HSE06's in our tests, both without spin–orbit coupling, which may narrow them.", "With spin–orbit coupling a gap in r²SCAN+rVV10 is usually too narrow, so it needn't be nearer the real one than the gap without.", "r²SCAN+rVV10 can choose the wrong magnetic order, or give one to a crystal that really has none."], "caution": "The crystal's structure or ground state is in some doubt; see the notes after the results.", "structure": {"cell": {"a": 7.953, "b": 13.807, "c": 7.882, "beta": 109.81}, "sites": [["Na", "2a", 0, 0, 0], ["Na", "4g", 0, 0.3364, 0], ["Ac", "2d", 0, 0.5, 0.5], ["Np", "4h", 0, 0.1672, 0.5], ["Te", "4i", 0.236, 0, 0.7456], ["Te", "8j", 0.2452, 0.1726, 0.2548]], "relaxed_in": "r²SCAN+rVV10", "starting_structure": "a calculated one from the Alexandria database"}, "values": {"electron_mass_mₑ": 0.45, "electron_masses_by_direction_mₑ": {"along b": 0.32, "at 6° from the normal to the bc plane": 0.51, "at 6° from c": 0.66}, "electron_density_of_states_mass_mₑ": 0.66, "effective_density_of_conduction_states_at_300_K_per_cm3": 1.3e+19, "conduction_bottom_at": "zone-boundary point k = (0, 1, 0)", "distance_to_the_next_conduction_band_of_its_spin_eV": 0.21, "distance_to_the_conduction_bottom_of_the_other_spin_eV": 0.35, "hole_mass_mₑ": 0.83, "hole_masses_by_direction_mₑ": {"at 20° from a": 0.45, "at 20° from the normal to the ab plane": 1.3, "along b": 1.6}, "hole_density_of_states_mass_mₑ": 0.54, "effective_density_of_valence_states_at_300_K_per_cm3": 1e+19, "valence_top_at": "Γ", "distance_to_the_next_valence_band_of_its_spin_eV": 0.13, "distance_to_the_valence_top_of_the_other_spin_eV": 0.96}, "ground_state": {"method": "r²SCAN+rVV10", "program": "dft", "energy_above_hull_meV_per_atom": 3, "magnetic_order": "ferromagnetic", "kind_of_order_is_decided_in_this_method": false}, "notes_on_the_results": {"notes": ["The remaining notes are on the crystal's structure and ground state.", "The magnetic order is undecided, since the states that were compared may fill their orbitals differently."]}, "run_times": {"this_property": ["r²SCAN+rVV10 single point with band energies, 7 runs (12 atoms, 96 k-points, spin-polarised): from 1.7 min (bands at 46 k-points) to 15 min (bands at 282 k-points) on 16 vCPUs, summing to 66 min.", "BoltzTraP2, band interpolation and Boltzmann transport (12 atoms, 9 bands, 813 irreducible k-points): 26 s on 4 vCPUs (AMD EPYC).", "Together these used 18 vCPU-hours."]}}